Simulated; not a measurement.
{"formula": "Hf4Cu2In5", "space_group": "P2/m", "property": "orbital make-up of the electronic states", "method": {"name": "r²SCAN, with Löwdin's projections of the states", "program": "our DFT code", "known_error": "In our tests on 61 crystals, our DFT code and VASP agreed within 0.05 eV on a centre and 1 point on a share nine times in ten, but another choice of orbitals often changes a share by 10 to 60% of itself, and typically moves a centre by 0.1 eV, or by 0.3 for an early metal's d and 0.7 for a metal's p."}, "notes": ["Our DFT code projects the states on free atoms' orbitals, made orthogonal by Löwdin's method, and our own script averages over energy, so counts and shares are approximate.", "A shell's centre is the mean energy of the middle 80% of its filled states, over all its element's atoms, and its marks are the means around their 10% and 90% points. Its count includes its share of the bonds, so a formally empty shell has one too.", "Energies are from the Fermi level, and states are counted down to −12 eV, or −17 for Hf 5d, In 5s and In 5p. A shell may have gaps between its marks, so its centre is a mean and needn't be a level. Weight in a distant band can pull a mark far out, and the centre too.", "Densities of states are of both spins, and are converged to about 5%, except beside narrow peaks and in dips. Those at the Fermi level are averaged over about 0.1 eV, so beside a steep edge they take in its tail.", "The rest of the states lies in shells that aren't named, such as most elements' outer s, or in no orbital, as between the atoms. Most metals' empty p shells aren't projected on, so their neighbours' counts and shares take in part of that weight.", "These states are calculated without spin–orbit coupling, which would split Hf 5d and In 5p."], "caution": "The crystal's structure or ground state is in some doubt; see the notes after the results.", "structure": {"cell": {"a": 7.48, "b": 3.211, "c": 9.216, "beta": 94.11}, "sites": [["Hf", "2m", 0.2806, 0, 0.5616], ["Hf", "2m", 0.3154, 0, 0.1436], ["Cu", "2n", 0.4304, 0.5, 0.3698], ["In", "1b", 0, 0.5, 0], ["In", "2n", 0.0441, 0.5, 0.3283], ["In", "2n", 0.3381, 0.5, 0.8534]], "relaxed_in": "r²SCAN", "starting_structure": "a calculated one from the Alexandria database"}, "values": {"filled_shells": {"Hf 5d": {"electrons_per_atom": 3.2, "centre_eV": -2.13, "lower_mark_eV": -5.4, "upper_mark_eV": -0.3}, "Cu 3d": {"electrons_per_atom": 9.6, "centre_eV": -3.8, "lower_mark_eV": -4.5, "upper_mark_eV": -2.8}, "In 5s": {"electrons_per_atom": 1.0, "centre_eV": -6.06, "lower_mark_eV": -8.8, "upper_mark_eV": -2.5}, "In 5p": {"electrons_per_atom": 2.2, "centre_eV": -3.13, "lower_mark_eV": -7.2, "upper_mark_eV": -0.7}}, "states_at_the_fermi_level_per_eV_per_atom": 0.55, "mean_states_per_eV_per_atom_in_ranges_from_the_fermi_level": {"−1.5 to 0 eV": 0.62, "−0.3 to 0 eV": 0.64, "0 to 0.3 eV": 0.47, "0 to 1.5 eV": 0.45}, "shares_at_the_fermi_level_percent": {"Hf 5d": 66, "In 5p": 18, "Cu 3d": 7, "In 5s": 3, "the rest": 6}, "states_at_the_fermi_level_per_eV_per_atom_of_its_element": {"Hf 5d": 0.99, "Cu 3d": 0.2, "In 5s": 0.032, "In 5p": 0.22}}, "ground_state": {"method": "r²SCAN", "program": "our DFT code", "energy_above_hull_meV_per_atom": 35, "magnetic_order": "ferromagnetic", "kind_of_order_is_decided_in_this_method": false}, "notes_on_the_results": {"notes": ["Within 1.5 eV of the Fermi level the density of states, per eV and atom and averaged over about 0.1 eV, is highest (0.73) at +1.45 eV. Within 1.5 eV of the Fermi level it is lowest (0.27) at +0.50 eV.", "The remaining notes are on the crystal's structure and ground state.", "The magnetic order is undecided, since a rougher run with opposed spins, which are slight within the atomic spheres, ended near or below parallel spins and wasn't followed up. DFT often gives a metal weak moments that the real one lacks, so this one's may not be real."]}, "run_times": {"this_property": ["Our DFT code, r²SCAN single point with density of states (11 atoms, 220 k-points, 1,260-point k-mesh for the density of states, spin-polarised): 3.3 min on 16 vCPUs (Intel Xeon)."]}}